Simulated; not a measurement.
{"formula": "C8H8DyNO9", "space_group": "P-1", "property": "orbital make-up of the electronic states", "method": {"name": "r²SCAN+rVV10, with Löwdin's projections of the states", "program": "our DFT code", "known_error": "In our tests on 61 crystals, our DFT code and VASP agreed within 0.05 eV on a centre and 1 point on a share nine times in ten, but another choice of orbitals often changes a share by 10 to 60% of itself, and typically moves a centre by 0.1 eV, or by 0.3 for an early metal's d and 0.7 for a metal's p."}, "notes": ["Our DFT code projects the states on free atoms' orbitals, made orthogonal by Löwdin's method, and our own script averages over energy, so counts and shares are approximate.", "A shell's centre is the mean energy of the middle 80% of its filled states, over all its element's atoms, and its marks are the means around their 10% and 90% points. Its count includes its share of the bonds, so a formally empty shell has one too.", "Energies are from the valence-band top, and states are counted down to −12 eV. A shell may have gaps between its marks, so its centre is a mean and needn't be a level. Weight in a distant band can pull a mark far out, and the centre too.", "The shares of the highest filled and the lowest empty state are means over any states that are degenerate with them. Those within 0.3 eV can differ, since a flatter band nearby can outweigh that state.", "The rest of the states lies in shells that aren't named, such as most elements' outer s, or in no orbital, as between the atoms. Most metals' empty p shells aren't projected on, so their neighbours' counts and shares take in part of that weight.", "The d shell of Dy is wide enough to take in part of the neighbours' states, so its weight in the filled states can be too high.", "The remaining notes are on the crystal's structure and ground state.", "Dy is calculated as trivalent, with its 4f electrons held in the core, so their moment and levels are left out. Its PAW file is pslibrary's, regenerated with an added f projector that was set by agreement with VASP.", "The gap in r²SCAN+rVV10 is usually too narrow, but the 4f levels that are left out, above all Pr's and Tb's, can really lie inside a wide gap, and make the real one narrower still."], "caution": "Some of these results are doubtful; see the notes after them.", "values": {"filled_shells": {"N 2p": {"electrons_per_atom": 3.7, "centre_eV": -6.46, "lower_mark_eV": -11.4, "upper_mark_eV": -1.7}, "H 1s": {"electrons_per_atom": 0.5, "centre_eV": -6.55, "lower_mark_eV": -9.8, "upper_mark_eV": -3.9}, "Dy 5d": {"electrons_per_atom": 1.2, "centre_eV": -4.52, "lower_mark_eV": -7.8, "upper_mark_eV": -1.5}, "C 2p": {"electrons_per_atom": 2.4, "centre_eV": -5.62, "lower_mark_eV": -10.4, "upper_mark_eV": -1.4}, "O 2p": {"electrons_per_atom": 4.8, "centre_eV": -3.64, "lower_mark_eV": -7.4, "upper_mark_eV": -1.1}}, "shares_within_0.3_eV_of_the_valence_band_top_percent": {"C 2p": 58, "O 2p": 34, "N 2p": 6, "Dy 5d": 1, "the rest": 1}, "shares_within_0.3_eV_of_the_conduction_band_bottom_percent": {"C 2p": 71, "O 2p": 15, "N 2p": 9, "Dy 5d": 1, "the rest": 4}, "shares_of_the_highest_filled_state_percent": {"C 2p": 56, "O 2p": 35, "N 2p": 7, "Dy 5d": 1, "the rest": 1}, "shares_of_the_lowest_empty_state_percent": {"C 2p": 69, "O 2p": 17, "N 2p": 8, "H 1s": 1, "Dy 5d": 1, "the rest": 4}}, "structure": {"cell": {"a": 6.383, "b": 9.521, "c": 9.585, "alpha": 72.32, "beta": 78.04, "gamma": 80.44}, "sites": [["N", "2i", 0.2311, 0.0539, 0.4556], ["H", "2i", 0.058, 0.3545, 0.7105], ["H", "2i", 0.0186, 0.4046, 0.3397], ["H", "2i", 0.0342, 0.248, 0.8666], ["H", "2i", 0.1008, 0.3344, 0.0998], ["H", "2i", 0.1163, 0.2111, 0.5677], ["H", "2i", 0.2654, 0.9817, 0.555], ["H", "2i", 0.2747, 1.0053, 0.8047], ["H", "2i", 0.298, 0.8402, 0.8175], ["Dy", "2i", 0.4111, 0.7116, 0.2004], ["C", "2i", 0.091, 0.2955, 0.3342], ["C", "2i", 0.1374, 0.2549, 0.2023], ["C", "2i", 0.143, 0.1912, 0.4599], ["C", "2i", 0.2258, 0.1132, 0.1977], ["C", "2i", 0.272, 0.0046, 0.331], ["C", "2i", 0.2668, 0.0742, 0.0562], ["C", "2i", 0.382, 0.4828, 0.5178], ["C", "2i", 0.4462, 0.5597, 0.9394], ["O", "2i", 0.0514, 0.6944, 0.2095], ["O", "2i", 0.262, 0.5535, 0.4265], ["O", "2i", 0.2642, 0.9376, 0.7495], ["O", "2i", 0.2787, 0.1806, 0.9355], ["O", "2i", 0.2863, 0.9416, 0.055], ["O", "2i", 0.3292, 0.3853, 0.6373], ["O", "2i", 0.3476, 0.871, 0.3451], ["O", "2i", 0.3806, 0.6825, 0.9659], ["O", "2i", 0.4333, 0.5249, 0.8261]], "relaxed_in": "r²SCAN+rVV10", "starting_structure": "a measured one from the Crystallography Open Database"}, "ground_state": {"method": "r²SCAN+rVV10", "program": "our DFT code", "energy_above_hull_meV_per_atom": 113, "magnetic_order_without_4f_moments": "none"}, "notes_on_the_results": {"notes": ["What a shell has below the lowest energy that is counted, as in the 2s bands of N, O and F, is left out, so its count can be short. That limit may run through a band here, so the marks and centres of N 2p and C 2p may depend on it."]}, "run_times": {"this_property": ["Our DFT code, r²SCAN+rVV10 single point with density of states (54 atoms, 36 k-points, 324-point k-mesh for the density of states): 2.1 min on 16 vCPUs (AMD EPYC)."]}}